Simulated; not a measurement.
{"formula": "Rb2CuCl2F4", "space_group": "I4/mmm", "property": "effective masses", "method": {"name": "r²SCAN without spin–orbit coupling or phonons, as the bare bands' conductivity masses, averaged over each edge's carriers at 300 K", "program": "The DFT code and BoltzTraP2 26.3.1", "known_error": "We have no test on magnets or on bands as narrow as its holes', whose masses depend strongly on the functional, and whose real carriers often hop as small polarons."}, "notes": ["A carrier's mass is the harmonic mean over directions.", "The distance to the next band is the least at one k-point, among the states within 0.1 eV of the edge.", "The masses are averaged over magnetic domains.", "The moments are held in their order, which a real crystal may have lost at 300 K. Another order, even of nearly the same energy, can halve or double a heavy mass.", "Values are capped at 50 mₑ. A heavier mass is only rough, and the interpolation's noise can make it far too light.", "The remaining notes are on the crystal's structure and ground state.", "r²SCAN can choose the wrong magnetic order, or give one to a crystal that really has none."], "caution": "Some of these results are doubtful; see the notes after them.", "values": {"electron_mass_mₑ": 0.89, "electron_masses_by_direction_mₑ": {"in the ab plane": 22, "along c": 0.31}, "electron_density_of_states_mass_mₑ": 3.8, "effective_density_of_conduction_states_at_300_K_per_cm3": 1.8e+20, "distance_to_the_next_conduction_band_of_its_spin_eV": 0.68, "hole_mass_mₑ": "over 50", "hole_masses_by_direction_mₑ": {"in the ab plane": "over 50", "along c": "over 50"}, "hole_density_of_states_mass_mₑ": 29, "effective_density_of_valence_states_at_300_K_per_cm3": 4e+21, "distance_to_the_next_valence_band_of_its_spin_eV": 0.89}, "structure": {"cell": {"a": 6.751, "c": 7.328}, "sites": [["Rb", "4d", 0, 0.5, 0.25], ["Cu", "2a", 0, 0, 0], ["Cl", "4e", 0, 0, 0.3578], ["F", "8h", 0.1947, 0.1947, 0]], "relaxed_in": "r²SCAN", "starting_structure": "a calculated one from the Alexandria database"}, "ground_state": {"method": "r²SCAN", "program": "dft", "energy_above_hull_meV_per_atom": 71, "magnetic_order": "antiferromagnetic"}, "notes_on_the_results": {"notes": ["Holes: 260 mₑ in the ab plane and 4800 along c, with a harmonic mean of 380. Their density-of-states mass, with all bands and valleys, is 29.2 mₑ. At the edge's own wavevector, the next band of its spin lies 0.93 eV lower. Among the states within 0.1 eV of the edge, that vertical distance falls to about 0.89 eV.", "The gap of these bands, 1.06 eV, is well under HSE06's, 2.65, but HSE06 can overstate the gaps of such compounds, so either may be the nearer.", "The magnetic cell is twice as large as the crystal's primitive cell. That folds the bands, so the next band can be the same one, brought from another wavevector.", "The remaining notes are on the crystal's structure and ground state.", "Without a U, the gap in r²SCAN of a compound with moments on an open d shell can be several times too narrow."]}, "run_times": {"this_property": ["r²SCAN single point with band energies, 7 runs (18 atoms, 108 k-points, spin-polarised): from 17 s (bands at 1 k-point) to 1.9 min (bands at 320 k-points) on 16 vCPUs (Intel Xeon), summing to 6.3 min.", "BoltzTraP2, band interpolation and Boltzmann transport (18 atoms, 4 bands, 757 irreducible k-points): 29 s on 4 vCPUs (AMD EPYC).", "Together these used 1.7 vCPU-hours."]}}